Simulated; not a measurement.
{"material": "amorphous Zn₄₇Sn₃₇W₁₆ oxide", "family": "amorphous oxide semiconductors", "design": {"base": "Zn", "second": "Sn", "second_percent": 37, "third": "W", "third_percent": 16, "fourth": null, "fourth_percent": 0}, "nominal_atomic_percent": {"O": 62.83, "Sn": 13.75, "W": 5.95, "Zn": 17.47}, "method": "One cell of this glass, which learned potentials quenched from the melt and DFT then relaxed. One cell's values scatter about the glass's. Springs kept the hot anions from pairing. So fast a quench leaves more disorder than a real glass has, and the composition may really crystallise or unmix. VASP then calculated the cells in r²SCAN+rVV10 at one k-point, without spin. A cell counts as relaxed if no force is over 0.15 eV/Å. A learned potential proposes how the ions follow a strain or a field, and directions in which it slides are pinned. That can leave one cell's modulus a fifth too high. The moduli are Voigt's averages, an upper bound. Neighbours are counted within 1.32 times the cation's usual distance to its three nearest anions, and their means are over the cations. The mean bond length averages each kind of bond's median. The formation energy is from the elements' crystals and molecules, whose runs had their own cutoff and k-meshes, with no correction. The electrons' responses are plain r²SCAN's. ε∞ is from our DFT code, by perturbation theory on a 3×3×3 mesh, with the cells as VASP had relaxed them. The ions' part of κ is VASP's, with Born charges from a finite field at one k-point. The spectrum is VASP's, of independent electrons on a 3×3×3 mesh, with the empty bands raised by HSE06's shift. Tauc's line is fitted where α is 30,000 to 200,000 per cm, and no gap is given where it ends well below the cells' lowest transitions. The index is at 633 nm, from our DFT code's ε∞, with that spectrum's dispersion.", "check_against_measurements": {"summary": "Against measurements on dense films and bulk glasses of oxides and oxynitrides, this method's mean error, and its root-mean-square error in a change, were: density 1% low and 5% (45 cases); Young's modulus 18% low and 21% (29 cases); index 1% high and 3% (34 cases); dielectric constant κ 3% low and 37% (76 cases); Tauc gap 13% low and 23% (31 cases, and 1 with no value). Over amorphous materials of all sorts, they were 1% high and 2% for 50 bond lengths, and 1% high and 13% for 53 coordination numbers. No formation energy or thermal conductivity was compared. Those cases had ε∞ from VASP's finite field at one k-point, so the index and κ with our DFT code's ε∞ haven't been compared with measurements.", "properties": {"density": {"bar": "met", "least_change_taken_as_resolved": "12%"}, "Young's modulus": {"bar": "missed, with an error in a change of 21% (23% among films), against a bar of 11% and 64% for predicting no change", "least_change_taken_as_resolved": "26%"}, "refractive index": {"bar": "missed, with an error in a change of 4.1% among films, against a bar of 3.5% and 19% for predicting no change", "least_change_taken_as_resolved": "7%"}, "dielectric constant κ": {"bar": "missed, with an error in a change of 37% (45% among films), against a bar of 15% and 90% for predicting no change", "least_change_taken_as_resolved": "57%"}, "mean bond length": {"bar": "missed, with an error in a change of 2.7% among films, against a bar of 2% and 22% for predicting no change", "least_change_taken_as_resolved": "4%"}, "mean coordination number": {"bar": "missed, with an error in a change of 13% (15% among films), against a bar of 10% and 69% for predicting no change", "least_change_taken_as_resolved": "17%"}}}, "atoms_in_the_cell": {"O": 64, "Sn": 14, "W": 6, "Zn": 18}, "density_g_per_cm3": 6.345, "youngs_modulus_gpa": 104.861, "mean_coordination": 5.0, "mean_bond_length_angstrom": 1.998, "formation_energy_ev_per_atom": -1.811, "static_dielectric_constant": 14.811, "refractive_index": 2.075, "tauc_gap_ev": 3.221, "bulk_modulus_gpa": 98.803, "shear_modulus_gpa": 39.627, "electronic_dielectric_constant": 4.118, "hse06_gap_between_levels_at_gamma_ev": 2.853, "failures": [], "structure_from_the_learned_potential": {"cubic_cell_side_angstrom": 10.939, "positions_angstrom": {"O": [[5.265, 2.4, 2.773], [6.141, 6.698, 10.09], [6.775, 9.761, 8.924], [3.959, 1.751, 0.591], [1.614, 7.113, 6.616], [10.215, 0.12, 2.729], [10.236, 8.639, 6.644], [2.662, 6.475, 0.45], [5.279, 5.552, 1.63], [2.943, 0.333, 3.073], [2.216, 1.306, 9.329], [0.148, 5.03, 0.893], [7.86, 2.08, 7.997], [6.6, 0.549, 6.471], [1.105, 9.826, 7.826], [9.006, 6.12, 4.043], [0.818, 7.849, 9.783], [4.605, 0.058, 9.309], [0.828, 6.741, 3.103], [2.981, 4.31, 2.769], [3.977, 7.617, 3.011], [8.444, 4.114, 10.09], [1.25, 9.899, 4.852], [6.87, 1.513, 10.342], [3.689, 8.652, 7.576], [5.025, 9.746, 1.54], [9.847, 3.756, 3.002], [9.354, 8.626, 3.807], [7.891, 9.497, 0.811], [8.651, 6.248, 1.26], [5.151, 6.358, 7.072], [6.609, 7.666, 2.768], [9.446, 0.047, 5.934], [4.722, 9.349, 4.79], [2.504, 3.372, 7.274], [4.806, 2.361, 8.105], [3.545, 0.503, 6.617], [5.151, 3.206, 5.776], [9.785, 2.295, 0.655], [10.449, 8.465, 1.023], [9.685, 5.99, 6.5], [7.424, 3.526, 1.745], [2.877, 2.344, 4.71], [0.064, 5.527, 8.719], [9.966, 2.966, 6.352], [7.363, 5.329, 7.872], [2.028, 3.727, 10.299], [6.042, 5.102, 4.257], [5.043, 4.002, 10.349], [7.243, 8.132, 6.404], [6.848, 10.075, 3.678], [1.851, 9.236, 1.696], [2.7, 9.607, 10.288], [0.89, 1.049, 6.512], [9.181, 10.924, 9.533], [10.652, 2.438, 9.149], [3.416, 6.12, 5.257], [0.404, 10.895, 10.87], [0.775, 4.484, 4.705], [2.977, 6.071, 8.683], [8.011, 1.679, 3.993], [8.853, 7.981, 9.354], [1.358, 2.262, 1.795], [7.798, 3.763, 5.41]], "Sn": [[3.269, 2.262, 2.579], [6.797, 3.308, 3.653], [9.769, 4.502, 5.044], [2.913, 10.434, 8.419], [1.299, 5.674, 10.225], [8.772, 2.06, 9.8], [9.903, 7.196, 2.508], [0.822, 2.031, 10.79], [9.175, 4.31, 1.08], [8.321, 1.745, 6.027], [4.367, 5.657, 3.408], [8.917, 7.595, 5.516], [6.212, 0.868, 8.45], [3.654, 2.71, 9.704]], "W": [[0.953, 9.209, 0.107], [5.46, 8.975, 3.065], [8.204, 9.49, 9.989], [3.655, 2.4, 6.303], [3.404, 6.914, 7.155], [0.214, 10.369, 6.26]], "Zn": [[8.565, 10.122, 2.774], [9.701, 1.869, 2.795], [6.601, 4.777, 9.534], [0.972, 4.368, 2.689], [1.472, 6.22, 4.919], [4.08, 10.736, 0.265], [3.213, 10.532, 4.84], [2.319, 7.397, 2.088], [6.488, 9.763, 5.704], [0.112, 7.362, 7.897], [0.602, 2.756, 7.452], [9.203, 5.127, 8.311], [5.906, 2.684, 0.79], [4.422, 5.941, 10.859], [1.098, 10.773, 2.863], [6.301, 4.919, 6.255], [6.702, 7.235, 8.181], [6.77, 6.659, 1.064]]}}, "structure_relaxed_by_dft": {"cubic_cell_side_angstrom": 10.913, "positions_angstrom": {"O": [[5.272, 2.348, 2.761], [6.099, 6.645, 9.92], [6.867, 9.732, 8.593], [3.903, 1.728, 0.601], [1.565, 7.098, 6.607], [10.313, 0.193, 2.896], [10.182, 8.647, 6.635], [2.665, 6.428, 0.437], [5.337, 5.717, 1.568], [3.005, 0.318, 3.111], [2.252, 1.292, 9.299], [0.154, 5.006, 0.838], [7.93, 1.965, 8.019], [6.545, 0.619, 6.418], [1.076, 9.849, 7.869], [8.976, 6.169, 4.013], [0.768, 7.817, 9.78], [4.652, 10.885, 9.309], [0.746, 6.8, 3.025], [3.034, 4.326, 2.718], [3.958, 7.67, 2.982], [8.433, 4.057, 10.051], [1.302, 9.808, 4.913], [6.834, 1.487, 10.322], [3.668, 8.623, 7.564], [5.084, 9.775, 1.607], [9.793, 3.818, 2.981], [9.313, 8.705, 3.88], [7.429, 8.833, 0.408], [8.621, 6.288, 1.233], [5.072, 6.258, 7.005], [6.632, 7.677, 2.9], [9.402, 0.037, 5.854], [4.697, 9.222, 4.894], [2.513, 3.369, 7.295], [4.807, 2.341, 8.097], [3.529, 0.493, 6.626], [5.148, 3.155, 5.756], [9.81, 2.323, 0.674], [10.252, 8.596, 0.952], [9.655, 5.989, 6.475], [7.405, 3.518, 1.702], [2.838, 2.364, 4.707], [0.057, 5.429, 8.671], [9.941, 3.04, 6.368], [7.323, 5.176, 7.789], [2.021, 3.718, 10.248], [6.026, 5.033, 4.198], [5.037, 3.98, 10.354], [7.157, 8.031, 6.361], [6.784, 10.126, 3.827], [1.74, 9.194, 1.704], [2.678, 9.564, 10.303], [0.842, 1.07, 6.471], [9.103, 10.781, 9.783], [10.622, 2.331, 9.12], [3.381, 6.163, 5.184], [0.451, 0.026, 10.861], [0.791, 4.535, 4.634], [2.934, 6.038, 8.656], [8.074, 1.626, 3.997], [8.91, 7.822, 9.019], [1.342, 2.296, 1.817], [7.803, 3.734, 5.345]], "Sn": [[3.261, 2.263, 2.599], [6.829, 3.251, 3.598], [9.763, 4.532, 4.992], [2.926, 10.389, 8.441], [1.298, 5.669, 10.161], [8.765, 1.973, 9.852], [9.78, 7.336, 2.485], [0.854, 2.055, 10.753], [9.136, 4.359, 1.059], [8.325, 1.775, 6.04], [4.406, 5.711, 3.339], [8.863, 7.583, 5.514], [6.206, 0.859, 8.418], [3.66, 2.709, 9.689]], "W": [[0.888, 9.219, 0.097], [5.48, 8.987, 3.148], [8.152, 9.246, 9.768], [3.641, 2.383, 6.297], [3.355, 6.889, 7.117], [0.225, 10.328, 6.274]], "Zn": [[8.65, 10.563, 3.63], [10.081, 1.979, 2.697], [6.6, 4.722, 9.509], [1.019, 4.507, 2.629], [1.44, 6.309, 4.847], [4.089, 10.668, 0.305], [3.251, 10.452, 4.878], [2.324, 7.386, 2.046], [6.386, 9.725, 5.86], [10.911, 7.301, 7.901], [0.607, 2.785, 7.451], [9.169, 4.999, 8.239], [5.885, 2.624, 0.79], [4.428, 5.948, 10.782], [1.182, 10.674, 2.958], [6.238, 4.852, 6.186], [6.635, 7.092, 8.057], [6.767, 6.922, 0.944]]}}, "run_times": ["r²SCAN response to a field in our DFT code, 4 runs (100 to 102 atoms): 29 to 33 s each on one H100."]}